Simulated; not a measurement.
{"formula": "K2Zn2CrSe4", "space_group": "C2/m", "property": "orbital make-up of the electronic states", "method": {"name": "r²SCAN+rVV10, with Löwdin's projections of the states", "program": "our DFT code", "known_error": "In our tests on 61 crystals, our DFT code and VASP agreed within 0.05 eV on a centre and 1 point on a share nine times in ten, but another choice of orbitals often changes a share by 10 to 60% of itself, and typically moves a centre by 0.1 eV, or by 0.3 for an early metal's d and 0.7 for a metal's p."}, "notes": ["Our DFT code projects the states on free atoms' orbitals, made orthogonal by Löwdin's method, and our own script averages over energy, so counts and shares are approximate.", "A shell's centre is the mean energy of the middle 80% of its filled states, over all its element's atoms, and its marks are the means around their 10% and 90% points. Its count includes its share of the bonds, so a formally empty shell has one too.", "In our tests against measurement (in arXiv:1505.05245 and arXiv:2007.11150), r²SCAN put the d states of Zn and Cd 1.6 to 3.2 eV too high.", "Energies are from the valence-band top, and states are counted down to −17 eV. A shell may have gaps between its marks, so its centre is a mean and needn't be a level. Weight in a distant band can pull a mark far out, and the centre too.", "The shares of the highest filled and the lowest empty state are means over any states that are degenerate with them. Those within 0.3 eV can differ, since a flatter band nearby can outweigh that state.", "The rest of the states lies in shells that aren't named, such as most elements' outer s, or in no orbital, as between the atoms. Most metals' empty p shells aren't projected on, so their neighbours' counts and shares take in part of that weight.", "These states are calculated without spin–orbit coupling, which would split Se 4p.", "The remaining notes are on the crystal's structure and ground state.", "Without a U, the gap in r²SCAN+rVV10 of a compound with moments on an open d shell can be several times too narrow.", "r²SCAN+rVV10 can choose the wrong magnetic order, or give one to a crystal that really has none."], "values": {"filled_shells": {"K 3p": {"electrons_per_atom": 6.0, "centre_eV": -14.25, "lower_mark_eV": -14.4, "upper_mark_eV": -14.0}, "Zn 3d": {"electrons_per_atom": 10.0, "centre_eV": -6.99, "lower_mark_eV": -7.2, "upper_mark_eV": -6.6}, "Cr 3d": {"electrons_per_atom": 4.8, "centre_eV": -1.2, "lower_mark_eV": -3.4, "upper_mark_eV": -0.1}, "Se 4p": {"electrons_per_atom": 5.1, "centre_eV": -2.69, "lower_mark_eV": -5.0, "upper_mark_eV": -1.2}}, "shares_within_0.3_eV_of_the_valence_band_top_percent": {"Cr 3d": 67, "Se 4p": 25, "the rest": 8}, "shares_within_0.3_eV_of_the_conduction_band_bottom_percent": {"Cr 3d": 57, "Se 4p": 30, "the rest": 13}, "shares_of_the_highest_filled_state_percent": {"Cr 3d": 67, "Se 4p": 26, "the rest": 6}, "shares_of_the_lowest_empty_state_percent": {"Cr 3d": 59, "Se 4p": 27, "the rest": 14}}, "structure": {"cell": {"a": 15.947, "b": 3.881, "c": 7.435, "beta": 107.64}, "sites": [["K", "4i", 0.1227, 0, 0.5377], ["Zn", "4i", 0.3283, 0, 0.0101], ["Cr", "2a", 0, 0, 0], ["Se", "4i", 0.2172, 0, 0.1988], ["Se", "4i", 0.4789, 0, 0.2151]], "relaxed_in": "r²SCAN+rVV10", "starting_structure": "a calculated one from the Alexandria database"}, "ground_state": {"method": "r²SCAN+rVV10", "program": "our DFT code", "energy_above_hull_meV_per_atom": 8, "magnetic_order": "antiferromagnetic"}, "notes_on_the_results": {"notes": ["The highest energy at which K 3p holds most of the states is −14.11 eV, and the next band begins 0.30 eV above that."]}, "run_times": {"this_property": ["Our DFT code, r²SCAN+rVV10 single point with density of states (18 atoms, 7×7×7 k-mesh, 15×15×15 k-mesh for the density of states, spin-polarised): 11 min on 16 vCPUs (Intel Xeon)."]}}